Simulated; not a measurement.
{"formula": "AuAl2", "space_group": "Fm-3m", "property": "shifts of the vibrations at Γ with pressure", "method": {"name": "harmonic modes at Γ, from force constants by perturbation theory in r²SCAN, in cells with 2% less and more volume, with the shape and atoms relaxed", "program": "The DFT code, with our own scripts for the modes and their slopes", "known_error": "In our only test on a metal, Sb, the slope was nearly twice the measured one, while in 14 insulators without moments, half of 62 measured slopes, all under 10 cm⁻¹ per GPa, were met within 0.4."}, "notes": ["A Grüneisen parameter is −d ln ν/d ln V, and a slope is that times the frequency over the bulk modulus, both at zero pressure and 0 K.", "In our tests, two codes' Grüneisen parameters differed by up to 0.15 for lines above 170 cm⁻¹, and mostly by up to 0.4 for those from 90 to 150, and none under 90 was compared.", "The k-points can move a metal's low modes far: in our tests a denser mesh raised one by half in one metal, and made a large imaginary one real in another.", "The values leave out spin–orbit coupling."], "caution": "Some of these results are doubtful; see the notes after them.", "structure": {"cell": {"a": 6.01}, "sites": [["Au", "4a", 0, 0, 0], ["Al", "8c", 0.25, 0.25, 0.25]], "relaxed_in": "r²SCAN", "starting_structure": "a measured one from the Crystallography Open Database"}, "values": {"highest_mode_slope_cm-1_per_GPa": 4.8, "highest_mode_gruneisen_parameter": 2.2, "least_gruneisen_parameter_of_modes_from_50_cm-1": 2.1, "modes": [{"frequency_cm-1": 231, "symmetry": "T1u", "allowed_in": "infrared", "gruneisen_parameter": 2.1, "slope_cm-1_per_GPa": 4.1, "kinetic_energy_and_motion": "Al 78%, Au 22%"}, {"frequency_cm-1": 258, "symmetry": "T2g", "allowed_in": "Raman", "gruneisen_parameter": 2.2, "slope_cm-1_per_GPa": 4.8, "kinetic_energy_and_motion": "Al 100%"}], "bulk_modulus_GPa": 118}, "ground_state": {"method": "r²SCAN", "program": "dft", "energy_above_hull_meV_per_atom": 0, "magnetic_order": "none"}, "notes_on_the_results": {"notes": ["If it's really a metal, free electrons largely hide the infrared lines.", "A separate calculation of its harmonic spectrum, by frozen waves, found no imaginary mode at its own wavevectors."]}, "run_times": {"this_property": ["r²SCAN relaxation in a fixed cell, 3 runs (3 atoms, 16×16×16 k-mesh, 1 step): 7 to 10 s each on 4 vCPUs (AMD EPYC), summing to 26 s.", "r²SCAN DFPT Γ-point phonons with their ground state, 3 runs (3 atoms, 16×16×16 k-mesh): 24 to 42 s each on 16 vCPUs, summing to 1.8 min.", "Together these used 30 vCPU-minutes."]}}